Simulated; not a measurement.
{"formula": "Hf2TiP2", "space_group": "P4/mbm", "property": "electric field gradients and quadrupole couplings", "method": {"name": "r²SCAN", "program": "dft", "known_error": "In our tests on 74 crystals, 83 quadrupole couplings of various elements lay typically 10% from the measured ones, and within 25% four times in five, though small ones can be far off."}, "notes": ["The gradients are for atoms at rest. Vzz is the tensor's principal value of largest size. A coupling is the size of eQVzz/h, for the isotope's tabulated quadrupole moment Q (Stone, IAEA, INDC(NDS)-0833, 2021).", "Spin–orbit coupling is left out, which can move the gradients at and beside Hf. In our tests it moved some heavy elements' by next to nothing, and Bi's in Bi₂Se₃ by over half."], "caution": "Some of these results are doubtful; see the notes after them.", "values": {"sites": {"Hf": {"Vzz_1e21_V_per_m2": 7.55, "asymmetry": 0.17, "isotope": "177Hf", "quadrupole_coupling_size_MHz": 615, "highest_NQR_line_MHz": 131}, "Ti": {"Vzz_1e21_V_per_m2": -3.62, "asymmetry": 0.0, "Vzz_axis": "along c", "isotope": "49Ti", "quadrupole_coupling_size_MHz": 21.6, "highest_NQR_line_MHz": 4.63}, "P": {"Vzz_1e21_V_per_m2": 2.49, "asymmetry": 0.14}}}, "structure": {"cell": {"a": 6.721, "c": 3.592}, "sites": [["Hf", "4g", 0.1634, 0.6634, 0], ["Ti", "2b", 0, 0, 0.5], ["P", "4h", 0.3591, 0.8591, 0.5]], "relaxed_in": "r²SCAN", "starting_structure": "a calculated one from the Alexandria database"}, "ground_state": {"method": "r²SCAN", "program": "dft", "energy_above_hull_meV_per_atom": 93, "magnetic_order": "none"}, "notes_on_the_results": {"notes": ["At Hf and P, a coarser mesh of k-points may change the gradient by up to a quarter, or by 0.04 × 10²¹ V/m² where it is small."]}, "run_times": {"this_property": ["r²SCAN single point with electric field gradients (10 atoms, 2,304 k-points): 18 s on 16 vCPUs (AMD EPYC).", "r²SCAN single point with electric field gradients (10 atoms, 1,152 k-points): 26 s on 4 vCPUs (AMD EPYC).", "Together these used 6.5 vCPU-minutes."]}}